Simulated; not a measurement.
{"formula": "AmTaO2N", "space_group": "Ama2", "property": "magnetic ground state among collinear orders", "method": {"name": "r²SCAN", "program": "dft", "known_error": "On compounds of Ce, Yb and the actinides in our tests, it told rightly whether a magnet has a net moment or is an antiferromagnet in 29 of 41, and gave moments to 30 of 43 that have no magnetic order."}, "notes": ["The moments are spins alone, and a site's is that within a sphere whose radius is about 0.4 of its atom's shortest bond.", "A label such as Am1 counts that element's sites, in the structure's order.", "The values with spin–orbit coupling rest on a further run, with no atom moved and the spins started along c. All the others leave it out.", "Nearly all the compounds of Am from which the hull is built are copies of like elements' compounds, so a missing competing phase is likelier than usual.", "A partly filled 5f shell has several states in r²SCAN, and a calculation can end in one that is up to 0.1 eV per atom above the lowest, with another gap and another ranking of the magnetic orders. In our tests, r²SCAN's volumes for metals with moments on americium ran from 4 to 15% too large. In our tests against measurement, r²SCAN bound trivalent americium too weakly, by about 0.8 eV for each Am atom, and tetravalent by 0.4. So it can make americium divalent where it really isn't.", "The moments on americium are the spins alone, without the orbital moment. In trivalent americium, the usual kind, the orbital moment cancels the spin, so americium may really have no moment.", "The fillings of the 5f orbitals in these states weren't compared, so some of the difference between them may not be a coupling of the spins.", "DFT can miss strong correlation in the 5f bands of americium, so the real states at the Fermi level may be quite different.", "Without a U, r²SCAN can turn an insulating oxide or halide with moments into a metal.", "r²SCAN can give a metal moments that are too large, or that the real one lacks, and can choose the wrong order."], "caution": "Some of these results are doubtful; see the notes after them.", "values": {"magnetic_order": "antiferromagnetic", "kind_of_order_is_decided_in_this_method": true, "net_moment_μB_per_formula_unit": 0.0, "site_moments_μB": {"Am1": [6.05, -6.05], "Am2": [6.09, -6.09]}, "with_spin_orbit": {"sizes_of_spin_moments_μB": {"Am": 5.85}}, "without_it_on_the_same_k_points": {"sizes_of_spin_moments_μB": {"Am": 6.07}}, "list_of_orders": [{"order": "the ground state's order (spins opposed in all of the Am1–Am2 pairs at 3.88 Å, all of the Am1–Am1 pairs at 3.99 Å, none of the Am1–Am2 pairs at 5.57 Å, none at 5.66 Å and none at 5.68 Å)", "energy_meV_per_magnetic_atom": -24}, {"order": "spins opposed in all of the Am1–Am2 pairs at 3.88 Å, half of the Am1–Am1 pairs at 3.99 Å, half of the Am1–Am2 pairs at 5.57 Å, half at 5.66 Å and half at 5.68 Å", "energy_meV_per_magnetic_atom": -17.1}, {"order": "spins opposed in half of the Am1–Am2 pairs at 3.88 Å, all of the Am1–Am1 pairs at 3.99 Å, half of the Am1–Am2 pairs at 5.57 Å, half at 5.66 Å and half at 5.68 Å", "energy_meV_per_magnetic_atom": -10.1}, {"order": "parallel spins", "energy_meV_per_magnetic_atom": 0}]}, "structure": {"cell": {"a": 7.979, "b": 8.186, "c": 7.892}, "sites": [["Am", "4b", 0.25, 0.0023, 0.0075], ["Am", "4b", 0.25, 0.0052, 0.5], ["Ta", "8c", 0.0086, 0.2567, 0.755], ["O", "4a", 0, 0, 0.771], ["O", "4b", 0.25, 0.2585, 0.3138], ["O", "8c", 0.0549, 0.2589, 0.0091], ["N", "4a", 0, 0, 0.2511], ["N", "4b", 0.25, 0.2446, 0.7056]], "relaxed_in": "r²SCAN", "starting_structure": "a guess, made by putting other elements into another crystal's structure, with its cell estimated from like compounds, by learned potentials and a fit to DFT's volumes"}, "ground_state": {"method": "r²SCAN", "program": "dft", "energy_above_hull_meV_per_atom": 13}, "notes_on_the_results": {"notes": ["By their coarse meshes of k-points, the list's energies can be several meV off.", "Spins are opposed in all of the Am1–Am2 pairs at 3.89 Å and in all of the Am1–Am1 pairs at 3.99 Å. The spins form alternating (111) layers, 2.3 Å apart. The pairs that O or N bridges at over 140° are Am–N–Am at 5.57 Å (179°) and 5.69 Å (166 to 172°), all parallel; and Am–O–Am at 5.65 Å (176°) and 5.68 Å (165°), all parallel.", "This is the lowest state found from 15 collinear starts. The list's distances and energies, per Am, are from rougher runs with fewer k-points, on the structure relaxed from parallel spins. With the two compared states relaxed and with the full k-points, this state lies 25 meV per Am below parallel spins. The list leaves out further states, from −7.9 up.", "Spin–orbit coupling takes the ground state's density of states at the Fermi level from 0.12 to 0.50 per eV per atom. So large a change may come from a sharp peak, and is then unreliable."]}}